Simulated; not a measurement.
{"formula": "NaGa(TeO3)2", "space_group": "Pbca", "property": "electric field gradients and quadrupole couplings", "method": {"name": "r²SCAN", "program": "dft", "known_error": "In our tests on 74 crystals, 83 quadrupole couplings of various elements lay typically 10% from the measured ones, and within 25% four times in five, though small ones can be far off."}, "notes": ["The gradients are for atoms at rest. Vzz is the tensor's principal value of largest size. A coupling is the size of eQVzz/h, for the isotope's tabulated quadrupole moment Q (Stone, IAEA, INDC(NDS)-0833, 2021). A site's number counts its element's sites in the structure's order.", "Spin–orbit coupling is left out, which can move the gradients at and beside Te. In our tests it moved some heavy elements' by next to nothing, and Bi's in Bi₂Se₃ by over half.", "The remaining notes are on the crystal's structure and ground state.", "The gap in r²SCAN is typically 20 to 30% too narrow, by our tests."], "caution": "Some of these results are doubtful; see the notes after them.", "structure": {"cell": {"a": 7.846, "b": 13.359, "c": 10.347}, "sites": [["Na", "8c", 0.1752, 0.1424, 0.2446], ["Ga", "8c", 0.193, 0.0195, 0.5027], ["Te", "8c", 0.0478, 0.0743, 0.7894], ["Te", "8c", 0.0794, 0.734, 0.9913], ["O", "8c", 0.0003, 0.0084, 0.6282], ["O", "8c", 0.0739, 0.7355, 0.812], ["O", "8c", 0.1286, 0.1629, 0.4752], ["O", "8c", 0.1325, 0.5409, 0.3765], ["O", "8c", 0.1805, 0.5463, 0.6601], ["O", "8c", 0.2346, 0.6274, 0.021]], "relaxed_in": "r²SCAN", "starting_structure": "a calculated one from the Materials Project"}, "values": {"sites": {"Na": {"Vzz_1e21_V_per_m2": 0.98, "asymmetry": 0.94, "isotope": "23Na", "quadrupole_coupling_size_MHz": 2.47, "highest_NQR_line_MHz": 1.41}, "Ga": {"Vzz_1e21_V_per_m2": -3.78, "asymmetry": 0.59, "Vzz_axis": "towards a neighbouring O", "isotope": "69Ga", "quadrupole_coupling_size_MHz": 15.6, "highest_NQR_line_MHz": 8.26}, "Te1": {"Vzz_1e21_V_per_m2": -44.6, "asymmetry": 0.24}, "Te2": {"Vzz_1e21_V_per_m2": -48.0, "asymmetry": 0.36}, "O1": {"Vzz_1e21_V_per_m2": 11.3, "asymmetry": 0.59, "isotope": "17O", "quadrupole_coupling_size_MHz": 7.02, "highest_NQR_line_MHz": 1.99}, "O2": {"Vzz_1e21_V_per_m2": 11.0, "asymmetry": 0.05, "isotope": "17O", "quadrupole_coupling_size_MHz": 6.78, "highest_NQR_line_MHz": 2.03}, "O3": {"Vzz_1e21_V_per_m2": 10.1, "asymmetry": 0.39, "isotope": "17O", "quadrupole_coupling_size_MHz": 6.23, "highest_NQR_line_MHz": 1.82}, "O4": {"Vzz_1e21_V_per_m2": 9.54, "asymmetry": 0.69, "isotope": "17O", "quadrupole_coupling_size_MHz": 5.91, "highest_NQR_line_MHz": 1.65}, "O5": {"Vzz_1e21_V_per_m2": 10.7, "asymmetry": 0.56, "isotope": "17O", "quadrupole_coupling_size_MHz": 6.6, "highest_NQR_line_MHz": 1.88}, "O6": {"Vzz_1e21_V_per_m2": 11.4, "asymmetry": 0.29, "isotope": "17O", "quadrupole_coupling_size_MHz": 7.05, "highest_NQR_line_MHz": 2.08}}}, "ground_state": {"method": "r²SCAN", "program": "dft", "energy_above_hull_meV_per_atom": 0, "magnetic_order": "none"}, "notes_on_the_results": {"notes": ["By Löwdin's projections, Ga's p orbital along the axis of Vzz holds 0.45 electrons, and the two across it 0.45 each on average. These counts move charge from anions to cations, so they compare only between sites with like neighbours, and to about 0.03 electron. In our tests an imbalance of under 0.2 electron followed the gradient poorly.", "Where the asymmetry is near 1, Vzz's sign and axis say little."]}, "run_times": {"this_property": ["r²SCAN single point with electric field gradients (80 atoms, 54 k-points): 97 s on 16 vCPUs (Intel Xeon).", "r²SCAN single point (80 atoms, 54 k-points): 2.1 min on 16 vCPUs (Intel Xeon).", "Together these used 60 vCPU-minutes."]}}